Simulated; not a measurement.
{"what": "Modifying a surface, as before an etch: added N, on bare Ag(111)", "coverage": "12 N atoms in the cell, which is 13.9 per nm², or 1 for each (1×1) cell of the unreconstructed face", "series": "The coverage changes, through 1, 3, 4, 6, 9 and 12 in the cell.", "method": "Plane-wave PAW DFT in our DFT code, with a smooth cutoff centred on 570 eV, a shifted 4×4 mesh, a dipole correction, and Gaussian smearing of 0.2 eV, extrapolated to zero. Slabs and gases were relaxed in r²SCAN+rVV10. RPBE and rev-vdW-DF2 are single points on the r²SCAN+rVV10 structures and lattice, and of those only rev-vdW-DF2 has dispersion. The cell keeps the untreated lattice, so a modified layer can be strained. Energies have no zero-point, thermal or spin–orbit terms, and none is a barrier. Each slab's energy had a search for lower electronic states, spin-polarised ones included. Each gas is the lowest of a few shapes, in each functional's own lowest spin, which needn't be the measured ground state.", "starting_surface": "Ag₆₀, over 86.3 Å². The slab was cut from the bulk crystal, with 5 atomic layers. The lowest 2 are held at the bulk's places.", "search": "Basin hopping with short anneals, on the learned potentials PET-MAD-XS and PET-MAD-S (1.6), which have no spin, tried 15,770 structures, with the added atoms on the surface, in its bonds and beneath it. From the lowest, 200 more were tried on another learned potential. In at least one round the lowest there didn't count, as part of its layer had come off or stood too high. The lowest structures on like materials, at a lower coverage (repeated at other sites) and with other added elements were also tried here, first on a learned potential. The surface's own atoms could move, but none was added or lost. A structure didn't count if a molecule had come off, if two like added atoms had bonded, if one lay among the held atoms, or if it stood over 6 Å above the starting top. DFT calculated 16 of them and relaxed 4, with PET-MAD-S choosing the optimiser's steps. DFT ranked them without spin, apart from the few that had a search for lower states. The lowest in this cell needn't be the real surface's form, nor one that it can reach.", "known_errors": "This kind's check against measurements passed for structures, and missed for energies and levels. In r²SCAN+rVV10, 25 bond lengths of adatoms on metals, Si and Ge were off by a mean 1.3% (0.03 Å), and the commonest site was right in all 30 layers, though for I on Ni(100) the lowest structure was a rebuilt one, and not the measured overlayer. It overbound H, O, Cl and I on metals by a mean 12% of the bond to the free atom (0.41 eV in 14 cases, against a mark of 8%), and by 28% in the four with a halogen. On those 14, rev-vdW-DF2 erred by 12% and RPBE by 5%. They take the lowest calculated coverage, which can be below the measured one. In r²SCAN+rVV10, eight changes of a work function, ionisation energy or electron affinity were off by a mean 38% (0.51 eV, against a mark of 25%), and 11 of 12 measured signs were right. The largest error was 87% (2.6 eV), for O on diamond, where the search found a rebuilt layer that the real surface needn't have. Against nine measured enthalpies of reactions among main-group gases, the bare electronic energies were off by a mean 2% (0.16 eV) in r²SCAN+rVV10, 8% in RPBE, 5% in rev-vdW-DF2 and 2% in HSE06. Against four of tungsten's fluorides, which also lack spin–orbit coupling, r²SCAN+rVV10 overbound by a mean 7% (0.9 eV). Removal energies haven't been checked against measurements, and aren't etch rates. They can jump by several eV between coverages, with how well the hole heals. Of about 1,600 whose remaining atoms another calculation also reached, a fifth were over 10% lower with the rest in its lowest known form. RPBE's removal energies can be far below the others'. In one test each on Si, TiN and HfO₂, relaxing the slabs in RPBE at its own volume raised them by 1, 5 and 19% (up to 0.65 eV), which closed under a fifth of that difference. A second search, twice as hard and from another seed, ended over 0.05 eV a cell above or below the first in 3 of 78 plain overlayers, and in 33 of 76 rebuilt layers. Those 33 differed by a median 3% of the mean reaction energy (0.04 eV), and four by over 10%. On the same structures and one k-point, VASP differed from our DFT code by a mean 0.7% in both 173 reaction energies (0.01 eV) and 100 removal energies (0.03 eV). Lower structures can still have been missed. A rebuilt layer's shift of levels depends on the structure that its search ended in, which all the methods share. In 76 such layers a second search moved it by a mean 22% (0.24 eV) in r²SCAN+rVV10, and by up to 2 eV, with a change of sign. It moved 78 plain overlayers' shifts by a mean 4%, and seven of those by 0.05 to 0.5 eV. ", "doubts": ["Some of these results are doubtful; see the notes after them."], "lowest_structure_in_r²SCAN+rVV10": "Back bonds broken in the cell: 3. Added atoms that lie beneath a neighbour: 9.", "reaction_energies_eV (negative is downhill)": [{"reaction": "1/2 N₂(g) → N(surface)", "mean_from_the_starting_surface": {"r²SCAN+rVV10": 2.6, "RPBE": 3.1, "rev-vdW-DF2": 2.65}, "methods_on_its_sign": "they agree", "mean_from_9_to_12_in_the_cell": {"r²SCAN+rVV10": 2.97, "RPBE": 3.36, "rev-vdW-DF2": 2.99}}, {"reaction": "N(g) → N(surface)", "mean_from_the_starting_surface": {"r²SCAN+rVV10": -2.19, "RPBE": -1.96, "rev-vdW-DF2": -2.51}, "methods_on_its_sign": "they agree"}, {"reaction": "NH₃(g) → N(surface) + 3/2 H₂(g)", "mean_from_the_starting_surface": {"r²SCAN+rVV10": 3.6, "RPBE": 3.91, "rev-vdW-DF2": 3.49}, "methods_on_its_sign": "they agree"}], "taking_off_an_atom": {"about": "The energy to take one atom of the surface into the gas, alone or with ligands from within 5 Å. PET-MAD-S ranked up to 12 unlike atoms that have enough within that reach, mostly with only their own and the nearest others, and DFT relaxed what the easiest of those left behind. That had no further search, so each value is an upper bound on its reaction's energy in this cell. A lone atom was taken from a modified site. Bonds and moves are net changes, since a like atom can drop into the hole. Only these products were tried.", "from_this_surface": [{"leaves_as": "Ag(g)", "its_unpaired_electrons_in_r²SCAN+rVV10": 1, "energy_eV": {"r²SCAN+rVV10": 3.89, "RPBE": 2.53, "rev-vdW-DF2": 3.56}, "methods_on_the_sign": "they agree", "bonds_cut": {"Ag–Ag": 9, "Ag–N": 2}, "net_bonds_gained_by_the_rest": {"Ag–Ag": 2}, "atoms_tried": 2, "largest_move_of_the_rest_Å": 0.99}], "from_the_starting_surface": [{"leaves_as": "Ag(g)", "its_unpaired_electrons_in_r²SCAN+rVV10": 1, "energy_eV": {"r²SCAN+rVV10": 3.88, "RPBE": 2.57, "rev-vdW-DF2": 3.41}, "methods_on_the_sign": "they agree", "bonds_cut": {"Ag–Ag": 9}, "atoms_tried": 1, "largest_move_of_the_rest_Å": 0.06}]}, "the_modified_layer": {"about": "All in r²SCAN+rVV10, as means over each group. For the surface's own atoms, two numbers are the values before and after the modification. Bonds are judged by distance. A back bond joins two of the starting surface's atoms, other than H and terminal groups, and counts as broken once it's 25% longer or another atom has gone into it. ICOHP (more negative for a stronger covalent bond, and not a bond energy) and the bond order ICOBI come from our DFT code's own, still provisional projection, and compare only between bonds of the same elements. Bader's charges are left out where their basins are in doubt. Löwdin's depend on the projection, and show only trends.", "added_atoms": [{"atoms": "9 N, bonded to 6 Ag, with at least one of those over 0.6 Å above it", "height_over_those_Å": 0.05, "Bader_charge_e": -1.06, "Löwdin_charge_e": -1.19, "N–Ag": {"length_Å": 2.171, "range_Å": [2.08, 2.51], "ICOHP_eV": -2.05, "ICOBI": 0.29}}, {"atoms": "3 N, bonded to 3 Ag", "height_over_those_Å": 1.2, "Bader_charge_e": -0.79, "Löwdin_charge_e": -0.95, "N–Ag": {"length_Å": 2.029, "ICOHP_eV": -3.38, "ICOBI": 0.55}}], "lowest_and_highest_added_atom_over_the_starting_top_Å": [-5.55, 2.17], "mean_distance_to_the_nearest_like_added_atom_Å": {"N": 3.82}, "the_surface's_atoms": [{"atoms": "9 Ag, bonded to 1 N of the added atoms", "rise_Å": 0.1, "Bader_charge_e": [0.02, 0.18], "change_of_Löwdin_charge_e": 0.18, "back_bonds_an_atom": {"before": 12.0, "kept": 11.6, "broken": 0.4}, "kept_back_bonds": {"to": "Ag", "length_Å": [2.881, 2.956], "ICOHP_eV": [-0.59, -0.5], "ICOBI": [0.083, 0.072]}}, {"atoms": "24 Ag, bonded to 2 N of the added atoms", "rise_Å": 0.65, "Bader_charge_e": [0.0, 0.36], "change_of_Löwdin_charge_e": 0.4, "back_bonds_an_atom": {"before": 10.9, "kept": 10.8, "broken": 0.1}, "kept_back_bonds": {"to": "Ag", "length_Å": [2.88, 3.003], "ICOHP_eV": [-0.61, -0.36], "ICOBI": [0.088, 0.05]}}, {"atoms": "2 Ag, bonded to 3 N of the added atoms", "rise_Å": 0.65, "Bader_charge_e": [0.02, 0.46], "change_of_Löwdin_charge_e": 0.46, "back_bonds_an_atom": {"before": 12.0, "kept": 12.0}, "kept_back_bonds": {"to": "Ag", "length_Å": [2.88, 3.06], "ICOHP_eV": [-0.59, -0.29], "ICOBI": [0.083, 0.039]}}], "broken_back_bonds_in_the_cell": 3}, "levels_eV": {"work_function_before_and_after": {"r²SCAN+rVV10": [4.5, 5.99], "RPBE": [4.26, 5.66], "rev-vdW-DF2": [4.74, 6.08]}, "its_change": {"r²SCAN+rVV10": 1.48, "RPBE": 1.4, "rev-vdW-DF2": 1.35}}, "other_structures": {"others_that_r²SCAN+rVV10_relaxed_to_within_0.01_to_0.2_eV_a_cell": 2, "some_with_other_sites_or_bonds (which needn't be the next lowest)": [{"r²SCAN+rVV10_energy_above_this_one_eV_a_cell": 0.14, "added_atoms": "7 N bonded to 5 Ag, with at least one of those over 0.6 Å above it; 3 N bonded to 4 Ag; 2 N bonded to 4 Ag, with at least one of those over 0.6 Å above it. Broken bonds of the surface's own: 54. New ones: 11."}]}, "structure": {"about": "Relaxed in r²SCAN+rVV10, in Cartesian Å, and without its 12 deepest atoms.", "cell": [[9.985, 0.0, 0.0], [-4.993, 8.648, 0.0], [0.0, 0.0, 29.0]], "added": ["N -1.58 5.87 13.56", "N 8.37 0.12 13.56", "N 3.42 3.04 13.55", "N 5.03 0.12 11.05", "N 0.09 2.97 11.05", "N 5.08 5.91 11.03", "N 1.64 5.88 8.43", "N 6.77 2.92 8.43", "N 1.75 0.14 8.37", "N 4.07 4.17 8.18", "N 8.36 0.01 5.85", "N -1.67 5.80 5.85"], "others": ["Ag -0.77 7.30 12.38", "Ag -0.78 1.54 12.38", "Ag 6.74 0.12 12.36", "Ag -0.77 4.45 12.36", "Ag 4.23 7.36 12.36", "Ag -3.23 5.90 12.36", "Ag 4.21 1.60 12.36", "Ag 4.23 4.45 12.36", "Ag 1.78 3.01 12.36", "Ag 1.74 0.13 12.24", "Ag 1.74 5.89 12.23", "Ag 6.73 3.01 12.23", "Ag 3.39 2.99 9.90", "Ag -1.59 5.87 9.87", "Ag 8.38 0.11 9.87", "Ag 5.88 1.53 9.71", "Ag 0.88 4.42 9.71", "Ag 5.96 4.45 9.70", "Ag 3.37 5.94 9.70", "Ag 0.85 7.34 9.69", "Ag -1.56 2.96 9.69", "Ag -4.09 7.32 9.68", "Ag 0.90 1.56 9.67", "Ag 3.40 0.12 9.67", "Ag -0.01 5.81 7.14", "Ag 7.53 1.45 7.14", "Ag 0.03 0.02 7.12", "Ag -2.50 7.25 7.12", "Ag 2.49 7.22 7.07", "Ag -2.48 4.32 7.07", "Ag 4.98 5.74 6.81", "Ag 0.02 2.90 6.79", "Ag 5.00 0.02 6.79", "Ag 2.53 1.50 6.67", "Ag 4.99 2.83 6.66", "Ag 2.45 4.30 6.66", "Ag -0.83 1.44 4.35", "Ag -0.83 4.32 4.35", "Ag 6.66 5.77 4.35", "Ag 1.66 0.00 4.35", "Ag 1.66 2.88 4.35", "Ag -0.83 7.21 4.35", "Ag 4.16 1.44 4.35", "Ag 4.16 4.32 4.35", "Ag 1.66 5.77 4.35", "Ag 6.66 0.00 4.35", "Ag 6.66 2.88 4.35", "Ag 4.16 7.21 4.35"]}, "notes_on_the_results": {"doubts": ["An added atom is bonded to a held one, so the slab is thin for this layer."]}, "run_times": ["r²SCAN+rVV10 relaxation of the starting surface in our DFT code, with other functionals' single points (60 atoms): 1,035 s on 16 vCPUs (AMD EPYC).", "r²SCAN+rVV10 relaxations of a gas in our DFT code, with other functionals' single points, 5 runs (1 to 4 atoms): 29 to 352 s each on 8 vCPUs (AMD EPYC, Intel Xeon).", "r²SCAN+rVV10 relaxations with the treatment undone, in our DFT code (60 atoms): 235 s on 32 vCPUs (AMD EPYC 9755).", "r²SCAN+rVV10 relaxations of the surfaces that products leave behind, in our DFT code, with other functionals' single points, 2 runs (59 to 71 atoms): 558 to 4,486 s each on 32 vCPUs (AMD EPYC, Intel Xeon).", "basin hopping on the learned potentials PET-MAD-XS and PET-MAD-S (1.6), 2 runs (72 atoms): 1,636 to 1,777 s each on 16 vCPUs (AMD EPYC, Intel Xeon).", "random changes to structures, with no calculation: 6 s on 4 vCPUs (AMD EPYC).", "relaxations with a learned potential, and not DFT, 4 runs (72 atoms): 1 to 38 s each on one shared H100.", "r²SCAN+rVV10 relaxations of a coverage's candidates in our DFT code, with other functionals' single points (72 atoms): 3,796 s on 32 vCPUs (AMD EPYC)."]}